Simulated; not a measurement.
{"formula": "Y6C2OSe3", "space_group": "C2/m", "property": "optical response and colour of a metal", "method": {"name": "r²SCAN", "program": "dft", "known_error": "In our tests on 21 metals, its reflectance near 633 nm missed the measured one by 4 percentage points in the median, but by 19 to 28 in copper, TiN and AuAl₂, and in an earlier test by 38 in VN."}, "notes": ["The spectrum is that of independent particles, without local fields or spin–orbit coupling. The free electrons' damping isn't calculated, but taken as 0.1 eV. The transitions between bands are smeared by 0.1 eV, and their lifetimes, which would smooth peaks and dips, are left out.", "A reflectance is a flat surface's at normal incidence, and the colour is that of its mirror reflection in daylight. They and ε are means over polarisations. The film is free-standing and has that mean ε, and the sunlight is AM1.5G. The sphere is far smaller than the wavelength, and a value for a range is a mean over photon energy. The dip is the lowest clear local minimum from 390 to 750 nm, and its place is only rough.", "The lowest plasmon is taken as the first energy at which ε₁ rises through zero with an ε₂ under 2, or under 5 if that zero is sharp. The strongest peak of energy loss can lie far higher. Over 8 eV ε₁ often grazes zero, so the plasmon can be many eV wide, and another zero could have counted. Its energy hasn't been tested against measurement."], "values": {"unscreened_plasma_energy_of_free_electrons_eV": 3.45, "least_unscreened_plasma_energy_over_polarisations_eV": 2.74, "polarisation_of_plasmon_and_onset": "in the direction in which the crystal conducts best", "lowest_plasmon_eV": 16.57, "interband_onset_eV": null, "reflectance_percent": {"450 nm": 27, "550 nm": 28, "633 nm": 24, "650 nm": 22}, "permittivity_at_633_nm": {"ε1": 6.6, "ε2": 3.9}, "dip_in_reflectance": {"wavelength_nm": 410, "reflectance_percent": 20}, "interband_ε2": {"0.5 eV": 14, "0.75 eV": 4.1, "1 eV": 3.0, "1.25 eV": 2.0, "1.5 eV": 2.9, "2 eV": 4.1, "3 eV": 3.9, "5 eV": 7.1}, "colour_CIELAB": {"L*": 59, "a*": -6, "b*": 2, "C*": 6}, "sunlight_absorbed_by_an_opaque_piece_percent": 66, "daylight_through_a_10_nm_film_percent": 55, "width_of_hyperbolic_range_eV": 0.12, "absorption_of_a_small_sphere_in_water_um2_per_um3": {"400 to 700 nm": 13, "700 to 1350 nm": 15}, "mean_interband_ε2_from_800_to_2500_nm": 4.0}, "structure": {"cell": {"a": 16.893, "b": 3.737, "c": 7.792, "beta": 106.75}, "sites": [["Y", "4i", 0.1601, 0, 0.1132], ["Y", "4i", 0.1765, 0, 0.5563], ["Y", "4i", 0.4861, 0, 0.7692], ["C", "4i", 0.3368, 0, 0.6739], ["O", "2a", 0, 0, 0], ["Se", "2c", 0, 0, 0.5], ["Se", "4i", 0.3358, 0, 0.1668]], "relaxed_in": "r²SCAN", "starting_structure": "a calculated one from the Alexandria database"}, "ground_state": {"method": "r²SCAN", "program": "dft", "energy_above_hull_meV_per_atom": 54, "magnetic_order": "none"}, "notes_on_the_results": {"notes": ["The free electrons' plasma energy is 3.45 eV (4.0 along b, 3.5 at 49° from a and 2.7 at 32° from c). The plasmon is given for light polarised in the direction in which the crystal conducts best. That polarisation's ε₁ first rises through zero at 1.38 eV, but with an ε₂ of 2.5 that is too damped to count as a plasmon. With such a loss a zero counts only if its width is under a fifth of its energy, and this one's width is 0.33 eV. The lowest zero that is sharp, or has little loss, is the plasmon at 16.57 eV.", "Up to 8 eV, the mean ε₂ of the transitions between bands has a local peak of 6.6 at 2.5 eV. For light polarised in the direction in which the crystal conducts best, the ε₂ of the transitions between bands is already over 1 at 0.3 eV, the lowest energy that is looked at, so no onset is given. A clear window, in which it stays under 1 just above the plasmon, is looked for only where the plasmon lies under 5 eV.", "At 633 nm, depending on the polarisation, the reflectance runs from 21 to 27%, a contrast of 6 points.", "Between 0.5 and 5 eV, a small sphere of it in water absorbs with its most prominent peak at 1.21 eV, where its cross-section for each volume is 28 μm² per μm³ and ε is −3.3 + 2.7i for the polarisation that absorbs most. The sphere's plasmon needs ε₁ near −3.5 and a small ε₂.", "From 1.12 eV to 1.24 eV the crystal is hyperbolic: ε₁ is negative for one polarisation and positive for another, and in both larger in size than ε₂. The loss matters least at 1.16 eV, where ε is −4.4 + 2.9i along b and 3.1 + 2.0i at 33° from a. Its lower end is set by the positive ε₁, and just beyond it ε is 2.1 + 2.2i at 33° from a. Its upper end is set by the negative ε₁, and just beyond it ε is −2.4 + 2.6i along b."]}, "run_times": {"this_property": ["r²SCAN single point with independent-particle optics (12 atoms, 288 k-points, 163 bands, k·p interpolation between the k-points): 53 s on 16 vCPUs (AMD EPYC)."]}}